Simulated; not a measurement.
{"material": "amorphous SiO₂/largely crystalline HfO₂ with an oxide layer of 75% Ta and 25% Sr", "family": "dipole layers between amorphous silica and largely crystalline hafnia", "design": {"dopant": "Ta", "codopant": "Sr", "share": 25}, "added_cations_1e14_per_cm2": {"Sr": 1.81, "Ta": 5.44}, "method": "Learned potentials made this structure. NEP89 quenched the two films, and PET-MAD relaxed them, and then, with every mass set to 25 u, melted the middle of the stack at 5000 K, held it at 3200 K for 4.5 ps, cooled it to 1400 K in 9 ps and then to 100 K, and relaxed it. r²SCAN at 500 eV (PAW, Γ point, dipole correction) then relaxed it for up to 12 steps, towards 0.12 eV/Å. Atoms tagged 0 stayed where the potentials put them, and those tagged 2 moved as one body. The undoped stacks' and crystalline oxides' values were calculated beforehand in the DFT code, with the same PAW files. A threshold shift is the vacuum step of a blank, which is the same stack with a layer of HfO₂, less this stack's.", "check_against_measurements": "This method missed its check: for six elements, differences between mean shifts were 0.32 V off, where 0.25 was allowed and predicting no change gives 0.44. That supports a large change's direction, and not its size. The other quantities are unchecked. Measured with Sr alone, in other stacks: the most negative of five caps of unknown dose (Kirsch et al., Applied Physics Letters, 2008), whose shifts were 0.25 to 0.6 V in size (Sivasubramani et al., VLSI Symposium 2007).", "limits": "There is no silicon channel, gate metal or fixed charge, and the layer was put at the interface by hand. The potentials have no explicit long-range electrostatics. PET-MAD's energies favour large dipoles more than r²SCAN's do, so it probably exaggerates differences between layers. The slab's free faces can set its gap. The melt's height is fixed by an assumed volume for each oxide, which the added thickness mostly repeats.", "note": "This is one small glass. Its step scatters from glass to glass by 0.6 to 1.2 V, depending on the layer, so only the mean of many is a prediction. A state's shares are as the DFT code divides it among the atoms, and another division would give other shares.", "zero_of_the_shifts": "The blank only adds HfO₂ to HfO₂, which should shift nothing, yet its vacuum step lies 0.26 ± 0.05 V from that of the stack with no layer, for an unknown cause. So the zero of these shifts is unsure by about that much, and those from the blank were mostly more negative than the measured ones.", "threshold_shift_of_all_cells_V": {"mean": -0.465, "standard_error": 0.065, "cells": 127, "mean_from_the_stack_with_no_layer": -0.205}, "r2SCAN": {"vacuum_step_hafnia_less_silica_eV": -2.249, "slab_gap_eV": 2.916, "highest_filled_state_shares": {"Si": 0.05, "O": 0.92, "Hf": 0.0, "Sr": 0.03, "Ta": 0.0}, "lowest_empty_state_shares": {"Si": 0.0, "O": 0.39, "Hf": 0.1, "Sr": 0.0, "Ta": 0.51}, "threshold_shift_V": 0.769, "largest_force_left_eV_per_angstrom": 0.085, "dopants": {"Sr": {"effective_coordination_number": 5.56, "oxygen_bond_angstrom": 2.48, "share_of_its_oxygens_on_Si": 0.31, "share_of_its_oxygens_on_Hf": 0.77}, "Ta": {"effective_coordination_number": 5.09, "oxygen_bond_angstrom": 1.942, "share_of_its_oxygens_on_Si": 0.22, "share_of_its_oxygens_on_Hf": 0.63}}, "Si_O_Si_bridges": 43, "oxygens_on_one_Si": 10, "O_O_bonds": 0}, "structure_from_the_learned_potentials": {"cell_angstrom": [10.5, 10.5, 30.0], "elements": "Si O Si O O O O O O Si O O Si O O O Si O O O Si O O O Si O O O O O Si O Si Si Si Si Si Si O O O O O Si Si O O O Si O O Si O Si Si O O Si O Si O O O O Si O O O O O Si O O Hf O O O O O O O O Hf Hf O Hf O O Hf O O O O O O O O O Hf Hf Hf Hf Hf Hf Hf O Hf O O O O O Hf Hf Hf Hf O O O Hf O O O Hf O O O Hf O O O O O Hf Hf O O O O Hf O Hf O O Sr O Ta O O O O Ta Sr O O Ta O O O Ta O O O O O O Ta Ta O", "tags": "0010100110000100011111110000010100001110001101101101011001100100011011102112212211121121212121122212121112211112112122112222112222121221121212211111111111111111111111111", "positions_angstrom": [[4.132, 8.754, 6.197], [2.688, 8.373, 5.495], [6.644, 0.458, 13.781], [7.721, 10.191, 6.558], [7.246, 6.856, 12.611], [3.812, 10.216, 6.805], [1.936, 1.716, 6.315], [3.858, 3.576, 10.238], [3.441, 9.398, 12.17], [5.612, 3.394, 6.909], [0.353, 2.418, 8.405], [10.269, 0.332, 6.911], [8.254, 7.881, 8.732], [9.365, 3.065, 10.576], [8.756, 3.938, 8.167], [3.432, 5.638, 8.615], [9.342, 2.672, 8.999], [1.637, 2.406, 10.773], [9.909, 5.55, 11.534], [6.212, 2.929, 11.073], [4.166, 8.11, 11.587], [5.935, 5.452, 10.511], [7.976, 4.137, 12.498], [1.303, 6.317, 10.097], [0.407, 1.832, 6.867], [3.043, 1.366, 8.585], [9.001, 9.326, 8.715], [4.945, 4.82, 6.486], [0.233, 7.231, 5.816], [4.142, 7.162, 12.93], [9.237, 6.753, 6.255], [3.359, 7.764, 10.255], [8.638, 3.799, 6.54], [2.546, 6.866, 9.24], [3.883, 5.871, 7.06], [1.753, 7.31, 6.342], [9.46, 4.04, 11.887], [6.863, 2.982, 12.548], [3.914, 1.178, 11.056], [9.83, 2.774, 6.04], [2.514, 5.866, 6.165], [5.71, 3.415, 8.513], [1.867, 5.725, 12.612], [0.769, 6.406, 11.604], [7.04, 8.724, 6.339], [5.882, 3.406, 13.758], [3.222, 6.986, 15.978], [8.46, 1.379, 8.521], [5.436, 3.912, 10.048], [6.634, 0.897, 15.328], [4.424, 7.41, 7.085], [7.616, 7.962, 13.743], [5.634, 8.903, 5.535], [6.686, 6.813, 11.08], [0.262, 8.321, 13.725], [9.16, 6.843, 7.878], [8.917, 5.226, 5.827], [2.997, 2.127, 10.057], [7.938, 7.23, 10.15], [3.354, 1.25, 7.016], [6.888, 8.104, 7.861], [7.137, 9.46, 13.438], [7.098, 3.296, 6.244], [4.581, 2.198, 6.505], [8.854, 0.055, 7.671], [2.623, 1.009, 13.428], [5.13, 0.551, 13.28], [1.863, 7.658, 7.962], [9.205, 8.053, 14.017], [5.684, 8.098, 11.065], [3.781, 0.43, 12.455], [8.114, 7.74, 5.592], [9.091, 1.229, 24.451], [5.217, 3.874, 15.517], [10.437, 4.992, 20.603], [6.282, 1.226, 24.501], [9.092, 4.731, 24.448], [7.976, 8.335, 20.786], [1.352, 2.978, 22.689], [3.847, 8.227, 24.452], [5.335, 8.968, 20.033], [0.003, 1.245, 20.532], [1.471, 6.39, 20.207], [10.386, 9.976, 24.077], [8.83, 8.073, 17.172], [7.769, 1.459, 16.866], [3.842, 1.234, 24.447], [9.056, 5.582, 15.688], [7.72, 1.228, 22.978], [6.316, 5.276, 16.745], [3.883, 6.477, 22.492], [2.546, 1.252, 20.804], [9.098, 8.229, 24.451], [0.931, 8.429, 16.809], [2.724, 4.732, 20.83], [3.839, 4.731, 24.452], [6.281, 4.727, 24.502], [3.877, 2.984, 22.492], [9.554, 3.086, 20.32], [5.136, 6.478, 24.078], [4.359, 1.208, 17.302], [2.471, 4.729, 22.976], [3.903, 2.966, 20.355], [8.99, 6.479, 20.249], [6.888, 4.214, 18.574], [6.602, 2.978, 22.688], [10.389, 6.478, 24.073], [9.125, 0.122, 16.21], [6.195, 0.378, 17.911], [0.239, 6.443, 18.547], [1.145, 5.091, 16.162], [9.128, 2.977, 22.494], [10.266, 3.868, 15.228], [3.64, 9.919, 20.359], [7.719, 4.728, 22.977], [6.673, 10.44, 19.795], [9.131, 9.976, 22.494], [1.033, 4.728, 24.499], [0.64, 9.873, 19.11], [9.668, 9.803, 20.541], [1.032, 1.227, 24.505], [6.288, 8.229, 24.503], [6.606, 9.977, 22.685], [5.132, 2.978, 24.075], [5.297, 4.24, 19.706], [1.152, 2.406, 15.097], [6.607, 6.479, 22.691], [5.139, 9.976, 24.076], [1.355, 9.978, 22.689], [3.882, 9.975, 22.494], [0.518, 7.938, 12.145], [9.132, 6.479, 22.491], [6.051, 2.832, 17.229], [2.474, 8.229, 22.978], [2.468, 1.228, 22.978], [0.524, 2.924, 18.853], [5.104, 1.179, 20.295], [1.358, 6.48, 22.683], [3.901, 2.545, 15.898], [10.382, 2.977, 24.078], [7.939, 1.027, 20.92], [7.724, 8.228, 22.979], [1.039, 8.226, 24.5], [2.693, 8.141, 20.832], [4.789, 6.61, 20.234], [7.789, 6.101, 18.559], [10.04, 9.574, 17.421], [7.909, 4.678, 20.715], [8.253, 2.764, 18.746], [6.929, 7.453, 15.135], [10.495, 7.856, 20.661], [1.765, 0.635, 15.163], [2.324, 3.325, 12.787], [7.503, 1.526, 12.899], [3.153, 10.494, 18.544], [2.933, 6.458, 14.186], [3.681, 4.802, 14.49], [8.755, 2.917, 15.975], [1.165, 7.249, 14.525], [1.413, 1.292, 18.981], [3.137, 2.449, 18.563], [0.706, 9.797, 14.267], [8.631, 10.152, 18.802], [0.951, 0.714, 17.097], [3.344, 0.063, 15.928], [2.769, 6.481, 18.612], [7.851, 6.584, 16.549], [1.595, 6.659, 17.105], [10.36, 3.655, 13.196]]}, "structure_after_r2SCAN": {"cell_angstrom": [10.5, 10.5, 30.0], "elements": "Si O Si O O O O O O Si O O Si O O O Si O O O Si O O O Si O O O O O Si O Si Si Si Si Si Si O O O O O Si Si O O O Si O O Si O Si Si O O Si O Si O O O O Si O O O O O Si O O Hf O O O O O O O O Hf Hf O Hf O O Hf O O O O O O O O O Hf Hf Hf Hf Hf Hf Hf O Hf O O O O O Hf Hf Hf Hf O O O Hf O O O Hf O O O Hf O O O O O Hf Hf O O O O Hf O Hf O O Sr O Ta O O O O Ta Sr O O Ta O O O Ta O O O O O O Ta Ta O", "tags": "0010100110000100011111110000010100001110001101101101011001100100011011102112212211121121212121122212121112211112112122112222112222121221121212211111111111111111111111111", "positions_angstrom": [[4.132, 8.754, 6.197], [2.688, 8.373, 5.495], [6.69, 0.123, 13.656], [7.721, 10.191, 6.558], [7.341, 6.574, 12.574], [3.812, 10.216, 6.805], [1.936, 1.716, 6.315], [3.901, 3.394, 10.322], [3.465, 9.068, 12.341], [5.612, 3.394, 6.909], [0.353, 2.418, 8.405], [10.269, 0.332, 6.911], [8.254, 7.881, 8.732], [9.305, 2.927, 10.589], [8.756, 3.938, 8.167], [3.432, 5.638, 8.615], [9.342, 2.672, 8.999], [1.598, 2.303, 10.751], [9.912, 5.313, 11.554], [6.257, 2.686, 11.023], [4.189, 7.825, 11.664], [5.999, 5.264, 10.536], [7.92, 3.883, 12.569], [1.295, 6.215, 10.033], [0.407, 1.832, 6.867], [3.043, 1.366, 8.585], [9.001, 9.326, 8.715], [4.945, 4.82, 6.486], [0.233, 7.231, 5.816], [4.179, 6.768, 12.924], [9.237, 6.753, 6.255], [3.36, 7.689, 10.303], [8.638, 3.799, 6.54], [2.546, 6.866, 9.24], [3.883, 5.871, 7.06], [1.753, 7.31, 6.342], [9.398, 3.836, 11.926], [6.864, 2.667, 12.517], [3.764, 0.881, 11.004], [9.83, 2.774, 6.04], [2.514, 5.866, 6.165], [5.71, 3.415, 8.513], [1.92, 5.386, 12.487], [0.798, 6.134, 11.546], [7.04, 8.724, 6.339], [5.807, 2.957, 13.708], [3.159, 6.42, 15.968], [8.46, 1.379, 8.521], [5.466, 3.748, 10.076], [6.522, 0.518, 15.209], [4.424, 7.41, 7.085], [7.666, 7.615, 13.765], [5.634, 8.903, 5.535], [6.743, 6.633, 11.067], [0.292, 7.908, 13.725], [9.16, 6.843, 7.878], [8.917, 5.226, 5.827], [2.975, 2.009, 10.079], [7.94, 7.174, 10.131], [3.354, 1.25, 7.016], [6.888, 8.104, 7.861], [7.228, 9.124, 13.436], [7.098, 3.296, 6.244], [4.581, 2.198, 6.505], [8.854, 0.055, 7.671], [2.687, 0.682, 13.448], [5.243, 0.255, 13.006], [1.863, 7.658, 7.962], [9.248, 7.658, 14.093], [5.698, 7.877, 11.14], [3.786, 0.128, 12.401], [8.114, 7.74, 5.592], [8.939, 0.402, 24.348], [5.028, 3.188, 15.463], [10.286, 4.208, 20.502], [6.13, 0.399, 24.398], [8.94, 3.904, 24.346], [7.813, 7.527, 20.68], [1.2, 2.15, 22.587], [3.696, 7.4, 24.349], [5.184, 8.188, 19.86], [-0.136, 0.478, 20.456], [1.346, 5.594, 20.119], [10.234, 9.149, 23.975], [8.713, 7.361, 17.171], [7.666, 0.819, 16.799], [3.69, 0.407, 24.344], [8.884, 5.017, 15.561], [7.568, 0.401, 22.875], [6.152, 4.598, 16.621], [3.731, 5.65, 22.39], [2.412, 0.447, 20.716], [8.946, 7.402, 24.349], [0.797, 7.736, 16.749], [2.571, 3.907, 20.738], [3.687, 3.904, 24.35], [6.129, 3.9, 24.4], [3.725, 2.157, 22.389], [9.407, 2.316, 20.222], [4.984, 5.651, 23.975], [4.257, 0.49, 17.261], [2.319, 3.902, 22.873], [3.774, 2.192, 20.269], [8.857, 5.716, 20.142], [6.741, 3.488, 18.496], [6.45, 2.151, 22.586], [10.237, 5.651, 23.971], [8.977, -0.535, 16.136], [6.101, -0.359, 17.763], [0.148, 5.716, 18.477], [1.032, 4.502, 16.076], [8.976, 2.15, 22.392], [10.111, 3.309, 15.22], [3.498, 9.126, 20.241], [7.567, 3.901, 22.875], [6.537, 9.647, 19.648], [8.979, 9.149, 22.391], [0.881, 3.901, 24.396], [0.506, 9.137, 19.004], [9.533, 9.033, 20.448], [0.88, 0.4, 24.402], [6.136, 7.402, 24.401], [6.454, 9.15, 22.583], [4.98, 2.151, 23.973], [5.161, 3.473, 19.644], [0.972, 1.871, 15.071], [6.455, 5.652, 22.588], [4.987, 9.149, 23.973], [1.204, 9.151, 22.587], [3.73, 9.148, 22.392], [0.538, 7.643, 12.139], [8.98, 5.652, 22.389], [5.834, 2.143, 17.2], [2.323, 7.402, 22.875], [2.316, 0.401, 22.876], [0.347, 2.171, 18.761], [4.968, 0.392, 20.144], [1.206, 5.653, 22.581], [3.672, 1.839, 15.838], [10.23, 2.15, 23.975], [7.787, 0.182, 20.827], [7.572, 7.401, 22.876], [0.887, 7.399, 24.398], [2.558, 7.344, 20.736], [4.693, 5.84, 20.17], [7.636, 5.368, 18.462], [9.897, 8.872, 17.319], [7.759, 3.904, 20.605], [8.055, 1.991, 18.694], [6.9, 7.041, 15.097], [10.352, 7.087, 20.587], [1.828, 0.183, 15.138], [2.152, 2.945, 12.855], [7.585, 1.237, 12.861], [3.026, 9.749, 18.451], [2.944, 6.003, 14.123], [3.604, 4.296, 14.462], [8.625, 2.358, 16.037], [1.188, 6.781, 14.452], [1.27, 0.549, 18.899], [2.97, 1.709, 18.501], [0.763, 9.373, 14.266], [8.506, 9.408, 18.719], [0.886, 0.041, 17.013], [3.338, -0.645, 15.866], [2.682, 5.71, 18.56], [7.658, 5.947, 16.458], [1.538, 6.008, 17.05], [10.276, 3.345, 13.206]]}, "run_times": ["melt and quench of 2 cells with the learned potential PET-MAD, 64 runs (169 atoms): 2,132 to 3,980 s each on 4 vCPUs (AMD EPYC, Intel Xeon).", "r²SCAN relaxation, 128 runs (169 atoms): 130 to 752 s each on 16 vCPUs (AMD EPYC, Intel Xeon).", "HSE06 single point, 4 runs (169 atoms): 419 to 652 s each on 16 vCPUs (AMD EPYC)."]}